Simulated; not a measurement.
{"fragment": "Ta(NH3)Cp2", "formula": "TaC10H13N", "abbreviations": {"Cp": "cyclopentadienyl, C5H5"}, "face": "ε-TaN(10-11)", "about": "Part of a network of reactions for the thermal atomic layer deposition of TaN on itself. The slab was cut from the crystal at rev-vdW-DF2's lattice (a = 5.210, c = 2.913 Å), and is 9.2 Å thick, with its lowest 58% of atoms held and N outermost. In rev-vdW-DF2 it had the lowest surface energy of 12 endings with the film's own formula, of 4 low-index faces that aren't polar, each in its smallest cell. In rev-vdW-DF2's tests of this slab with Cl, CO and an adatom, a finer k-mesh than the energies' moved an energy of adsorption by up to 0.02 eV (0.7%), a wider cell (where the site was the same) by 0.006 eV (0.3%), and more held layers by 0.03 eV (1.1%), where the percentages are of those energies' mean size. Vibrations are taken on a rigid slab, so by the reduced mass the stretch of a bond to one of its N, other than H's, can be a quarter or more too low. The film is taken to be this form of the crystal, though it may grow in another, or be amorphous.", "method": "Plane-wave PAW DFT. rev-vdW-DF2 made the structures and vibrations, from starts that learned potentials proposed, and r²SCAN+rVV10, optB88-vdW and RPBE are single points on those structures. optB88-vdW is close kin to rev-vdW-DF2, so their agreement shows little, and RPBE has no dispersion, so it binds large fragments too weakly. A star marks what is adsorbed. Each fragment is alone in its cell on a clean face, where a film that grows is crowded and rough. Energies are electronic, with no zero-point energy unless they say so. The slab is Ta84N84, with its lowest 98 atoms held, in a cell of 1.96 nm² by 25 Å, with a dipole correction. Its k-mesh is 2×2 shifted for structures and 2×2 shifted for energies, which are extrapolated from a Gaussian smearing of 0.2 eV. Each energy had a search for lower electronic states. rev-vdW-DF2's also tested for a magnet, and the other methods have spin only where it found one. Free molecules and solids were relaxed in rev-vdW-DF2 too, in cells and meshes of their own, and each method has one cutoff for them and the slab. Atoms count as bonded within 1.22 times the sum of their covalent radii plus 0.1 Å, and hollows of different stacking aren't told apart. Wavenumbers are with the slab held still, so by the reduced mass the stretch of a bond to one of its atoms is too low, by up to about half where that atom is much the lighter.", "search": "The learned potential PET-MAD relaxed 112 starts, which were made by docking it at random sites. It then tried 96 changes to the lowest. Another learned potential relaxed 144 more starts. DFT relaxed 3 of the proposed structures.", "known_errors": ["Against 9 binding energies of H, O and small molecules on Ru, Rh and Ir, derived from measurements, the mean absolute error was 0.33 eV (29% of the mean size) in rev-vdW-DF2, 0.49 (43%) in r²SCAN+rVV10, 0.33 (29%) in optB88-vdW and 0.29 (25%) in RPBE. In rev-vdW-DF2, all of them were too strong. RPBE's error is mostly that of NH₃ and two alkanes, which it binds too weakly or not at all. In rev-vdW-DF2, 7 differences between them of over 0.2 eV (0.61 on average) were 25% off, and 100% had the right sign. So rev-vdW-DF2 missed our pass mark (0.2 eV and 25%, with differences under 50% off and 85% right in sign). Trends between faces are barely tested. No measured case had a halogen, a precursor or a large ligand, or was on Mo or a compound.", "In all 26 whole reactions that were checked against tabulated enthalpies (of metal halides, carbonyls and RuO₄), all four methods put the way from the gaseous precursor to the film too far uphill, by a mean 1.6 to 1.9 eV a molecule (47% to 57% of the mean size). Their spread doesn't show this error, and how it's shared among the steps is unknown.", "A random 75 early fragments were searched again, about three times as hard and from another seed. In rev-vdW-DF2 that found a state over 0.1 eV lower (3% of a mean formation energy) in 6 of them, by at most 0.8 eV. The larger ones among them had had about 50 to 65 starts on PET-MAD, where later ones have 112."], "first_starts_that_became_something_else_on_PET-MAD": {"TaH(cyclo[CCHCHCHCH])(NH3)(Cp)*": 4, "Ta(cyclo[CCHCHCHCH])(NH3)(Cp)* + H*": 4, "Ta(NH3)(Cp)* + (Cp)*": 3, "TaCp2* + NH3*": 3, "others": 2}, "formation_energy_eV": {"reaction": "Ta(solid) + 10 CH4(g) + NH3(g) → Ta(NH3)Cp2* + 15 H2(g)", "rev-vdW-DF2": 7.27, "r²SCAN+rVV10": 8.17, "optB88-vdW": 7.33, "RPBE": 11.88, "range": "4.61 eV, 53% of their mean size (0.90 eV without RPBE)", "signs": "agree"}, "in_rev-vdW-DF2": {"bonded": "Ta to 2 N and 4 Ta; C to 2 Ta (×2); C to 1 Ta (×4); C to 3 Ta; H to 1 Ta (×2)", "bonds_to_the_slab_Å": {"Ta1–N(s)": [2.04, 2.19], "Ta1–Ta(s)": [2.94, 2.94, 2.94, 3.65], "C2–Ta(s)": [2.37, 2.39], "C4–Ta(s)": [2.32], "C8–Ta(s)": [2.41], "C10–Ta(s)": [2.4, 2.63, 2.71], "H11–Ta(s)": [2.27], "C16–Ta(s)": [2.36], "C18–Ta(s)": [2.42, 2.6], "H19–Ta(s)": [2.16], "C20–Ta(s)": [2.73]}, "own_bonds_Å": {"Ta1–C4": 2.44, "C2–C4": 1.54, "Ta1–C6": 2.12, "C4–C6": 1.49, "Ta1–C8": 2.38, "C6–C8": 1.5, "C2–C10": 1.52, "C8–C10": 1.51, "Ta1–C12": 2.32, "C12–C14": 1.41, "C14–C16": 1.41, "C16–C18": 1.5, "Ta1–C20": 2.51, "C12–C20": 1.5, "C18–C20": 1.52, "Ta1–N22": 2.37}, "bader_charge_e": -1.05, "bader_charges_e": {"Ta1": 1.84, "C2": -0.43, "C4": -0.4, "C6": -0.29, "C8": -0.35, "C10": -0.39, "C12": -0.23, "C14": -0.01, "C16": -0.26, "C18": -0.4, "C20": -0.35, "N22": -1.1}, "work_function_eV": {"clean": 4.27, "with_it": 3.46}, "d_band_centre_of_the_bonded_atoms_when_clean_eV": 0.93, "largest_move_of_a_slab_atom_Å": 0.19, "wavenumbers_cm-1": "89 104 139 145 155 164 187 199 210 215 231 241 260 304 318 322 333 378 435 506 534 552 568 602 611 627 677 690 705 735 755 796 830 839 844 852 863 870 893 924 929 950 979 992 999 1039 1050 1057 1064 1105 1140 1161 1182 1202 1213 1226 1262 1272 1355 1407 1572 1596 2663 2665 2733 2985 3006 3017 3022 3038 3071 3099 3251 3324 3382", "poses_and_their_eV_above_it_on_the_structures_mesh": [["Ta to 2 N and 4 Ta; C to 2 Ta (×2); C to 1 Ta (×4); C to 3 Ta; H to 1 Ta (×2)", 0.0], ["Ta to 2 N and 4 Ta; C to 2 Ta; C to 1 Ta (×3); C to 3 Ta; H to 1 Ta", 0.01], ["Ta to 2 N and 4 Ta; C to 2 Ta; C to 1 Ta (×4); C to 3 Ta", 0.01]], "structure_Å": "Ta1 0.00 0.00 1.10; C2 3.23 1.10 0.95; H3 4.08 1.64 1.38; C4 1.92 1.36 1.73; H5 1.87 2.31 2.27; C6 1.58 0.13 2.51; H7 1.66 0.08 3.60; C8 2.12 -0.94 1.62; H9 2.16 -1.97 1.99; C10 3.33 -0.42 0.89; H11 4.27 -0.82 1.37; C12 -1.37 -1.19 2.55; H13 -1.36 -0.52 3.41; C14 -0.97 -2.54 2.65; H15 -0.31 -2.91 3.44; C16 -1.55 -3.34 1.64; H17 -1.75 -4.40 1.81; C18 -2.51 -2.47 0.89; H19 -3.57 -2.76 1.17; C20 -2.28 -1.04 1.36; H21 -3.20 -0.45 1.58; N22 -1.12 1.75 2.25; H23 -1.02 1.67 3.26; H24 -0.72 2.65 1.97; H25 -2.12 1.82 2.03; Ta(s) -1.51 -0.86 -1.26; Ta(s) -1.91 2.38 -0.91; Ta(s) 1.85 -1.37 -0.74; N(s) -0.43 0.97 -0.81; Ta(s) 1.54 1.95 -0.47; N(s) -0.05 -1.69 -0.03; Ta(s) 4.25 1.01 -1.21; Ta(s) 5.12 -1.71 -0.54; Ta(s) -0.62 -3.59 -0.51; Ta(s) -3.92 -3.31 -0.89"}, "run_times": ["a search for a fragment's poses with the learned potential PET-MAD (193 atoms): 2,457 s on 16 vCPUs (AMD EPYC).", "relaxations with a learned potential, and not DFT (193 atoms): 28 s on one shared H100.", "rev-vdW-DF2 relaxation of a slab, 4 runs (168 to 193 atoms): 202 to 4,508 s each on 16 vCPUs (AMD EPYC, Intel Xeon).", "rev-vdW-DF2 single point on a slab, with a search for lower electronic states, 2 runs (168 atoms): 214 to 3,663 s each on 16 vCPUs (AMD EPYC, Intel Xeon).", "r²SCAN+rVV10 single point on a slab, with a search for lower electronic states, 2 runs (168 to 193 atoms): 451 to 2,321 s each on 16 vCPUs (AMD EPYC, Intel Xeon).", "optB88-vdW single point on a slab, with a search for lower electronic states, 2 runs (168 to 193 atoms): 268 to 361 s each on 16 vCPUs (Intel Xeon).", "RPBE single point on a slab, with a search for lower electronic states, 2 runs (168 to 193 atoms): 170 to 502 s each on 16 vCPUs (Intel Xeon).", "a run of the DFT code that needed more memory, 2 runs (193 atoms): 537 to 715 s each on 16 vCPUs (AMD EPYC).", "rev-vdW-DF2 single point on a slab, with a search for lower electronic states, 2 runs (193 atoms): 636 to 1,088 s each on 32 vCPUs (AMD EPYC).", "rev-vdW-DF2 force constants of an adsorbate by finite differences in the DFT code, 5 runs (193 atoms): 2,227 to 6,749 s each on 16 vCPUs (AMD EPYC, Intel Xeon)."]}